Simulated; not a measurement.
{"formula": "Ba(SeH)I", "space_group": "C2/m", "property": "Bader charges", "method": {"name": "r²SCAN+rVV10, with Bader's analysis of the density", "program": "our DFT code", "known_error": "In our tests on over 100 crystals, our DFT code's and VASP's mean charges of an element differed by 0.01 e in the median, and by about 0.3 e at most, in perchlorates, where our DFT code's match a calculation with all the electrons."}, "notes": ["A Bader charge is not an oxidation state: in a salt it's usually smaller, and in an alloy it also counts how the atoms share the space.", "Our own script averages the atoms' charges, and gives any maximum of the density on a bond between two like atoms of a non-metal or metalloid to those atoms.", "The values leave out spin–orbit coupling.", "The remaining notes are on the crystal's structure and ground state.", "The gap in r²SCAN+rVV10 is typically 20 to 30% too narrow, by our tests."], "structure": {"cell": {"a": 11.954, "b": 5.282, "c": 9.048, "beta": 104.27}, "sites": [["Ba", "4i", 0.1974, 0, 0.2398], ["H", "4i", 0.4885, 0, 0.6161], ["Se", "4i", 0.363, 0, 0.5911], ["I", "4i", 0.1168, 0, 0.8403]], "relaxed_in": "r²SCAN+rVV10", "starting_structure": "a calculated one, made by putting other elements into a structure from the Materials Project or the Crystallography Open Database and relaxing it with the learned potential PET-OMat"}, "values": {"mean_charges_e": {"Ba": 1.51, "H": -0.08, "Se": -0.66, "I": -0.78}, "mean_basin_volumes_Å3": {"Ba": 29.6, "H": 7.6, "Se": 39.0, "I": 56.6}}, "ground_state": {"method": "r²SCAN+rVV10", "program": "our DFT code", "energy_above_hull_meV_per_atom": 48, "magnetic_order": "none"}, "notes_on_the_results": {"notes": ["The basins leave out 4% of the cell, where the density is under 0.001 electrons per bohr³."]}, "run_times": {"this_property": ["Our DFT code, r²SCAN+rVV10 single point with Bader charges (8 atoms, 144 k-points): 45 s on 4 vCPUs (AMD EPYC)."]}}